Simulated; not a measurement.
{"material": "amorphous SiO₂/largely crystalline HfO₂ with an oxide layer of 75% Pr and 25% Zr", "family": "dipole layers between amorphous silica and largely crystalline hafnia", "design": {"dopant": "Zr", "codopant": "Pr", "share": 75}, "added_cations_1e14_per_cm2": {"Pr": 5.44, "Zr": 1.81}, "method": "Learned potentials made this structure. NEP89 quenched the two films, and PET-MAD relaxed them, and then, with every mass set to 25 u, melted the middle of the stack at 5000 K, held it at 3200 K for 4.5 ps, cooled it to 1400 K in 9 ps and then to 100 K, and relaxed it. r²SCAN in our DFT code at 500 eV (PAW, Γ point, dipole correction) then relaxed it for up to 12 steps, towards 0.12 eV/Å. Atoms tagged 0 stayed where the potentials put them, and those tagged 2 moved as one body. The undoped stacks' and crystalline oxides' values were calculated beforehand in our DFT code, with the same PAW files. A threshold shift is the vacuum step of a blank, which is the same stack with a layer of HfO₂, less this stack's. The learned potential is poor for open 4f shells, so it melted La in place of Pr, and only the DFT relaxation tells the two apart. There Pr is trivalent, with its 4f electrons held in the core, so their levels are left out of the gap.", "check_against_measurements": "This method missed its check: for six elements, differences between mean shifts were 0.32 V off, where 0.25 was allowed and predicting no change gives 0.44. That supports a large change's direction, and not its size. The other quantities are unchecked. No measured shift was compared for Pr. No measured shift was compared for Zr.", "limits": "There is no silicon channel, gate metal or fixed charge, and the layer was put at the interface by hand. The potentials have no explicit long-range electrostatics. PET-MAD's energies favour large dipoles more than r²SCAN's do, so it probably exaggerates differences between layers. The slab's free faces can set its gap. The melt's height is fixed by an assumed volume for each oxide, which the added thickness mostly repeats.", "note": "This is one small glass. Its step scatters from glass to glass by 0.6 to 1.2 V, depending on the layer, so only the mean of many is a prediction. A state's shares are as our DFT code divides it among the atoms, and another division would give other shares.", "caution": "Some of these results are doubtful; see the notes after them.", "zero_of_the_shifts": "The blank only adds HfO₂ to HfO₂, which should shift nothing, yet its vacuum step lies 0.26 ± 0.05 V from that of the stack with no layer, for an unknown cause. So the zero of these shifts is unsure by about that much, and those from the blank were mostly more negative than the measured ones.", "threshold_shift_of_all_cells_V": {"mean": -0.411, "standard_error": 0.062, "cells": 128, "mean_from_the_stack_with_no_layer": -0.146}, "r2SCAN": {"vacuum_step_hafnia_less_silica_eV": 0.143, "slab_gap_eV": 3.584, "highest_filled_state_shares": {"Si": 0.0, "O": 0.96, "Hf": 0.04, "Zr": 0.0, "Pr": 0.0}, "lowest_empty_state_shares": {"Si": 0.35, "O": 0.62, "Hf": 0.0, "Zr": 0.0, "Pr": 0.02}, "threshold_shift_V": -2.164, "largest_force_left_eV_per_angstrom": 0.113, "dopants": {"Pr": {"effective_coordination_number": 5.85, "oxygen_bond_angstrom": 2.435, "share_of_its_oxygens_on_Si": 0.47, "share_of_its_oxygens_on_Hf": 0.57}, "Zr": {"effective_coordination_number": 5.3, "oxygen_bond_angstrom": 2.085, "share_of_its_oxygens_on_Si": 0.33, "share_of_its_oxygens_on_Hf": 0.58}}, "Si_O_Si_bridges": 41, "oxygens_on_one_Si": 13, "O_O_bonds": 0}, "structure_from_the_learned_potentials": {"cell_angstrom": [10.5, 10.5, 29.0], "elements": "Si O O Si O O Si O O O O O O O O O O O Si Si O Si O O O O Si Si O O Si O O Si Si O Si O Si Si O O O O Si Si O O O O O O O Si Si O O O Si Si Si O O Si O O O Si O O O Si O Hf Hf O Hf O O O Hf O O Hf O O O O O O Hf Hf Hf O O O O Hf O Hf Hf O O Hf Hf O O Hf O Hf Hf O Hf O Hf O Hf O O O O O Hf O O Hf O O O Hf O O O O O O O O O O O Hf O Hf O Zr O O O Pr O Zr Pr Pr O O O O O O Pr O Pr O Pr", "tags": "110110010111001001101111011001000100010100000111100100100011011010001010111222122112212221121211222211121221122221121111221122121121211221221112111111111111111111111", "positions_angstrom": [[1.462, 9.107, 11.958], [3.39, 6.668, 9.688], [6.627, 9.704, 5.266], [1.762, 1.024, 14.009], [7.974, 8.601, 12.582], [6.718, 4.893, 7.46], [4.509, 2.993, 8.173], [5.891, 2.903, 9.0], [7.6, 8.615, 7.558], [3.034, 8.325, 14.835], [7.301, 6.14, 12.174], [6.65, 9.989, 9.731], [5.556, 5.339, 5.122], [1.045, 4.351, 5.783], [4.12, 9.849, 9.778], [8.348, 3.036, 8.123], [1.243, 9.675, 5.397], [7.483, 4.624, 10.083], [7.496, 4.574, 11.716], [0.204, 8.68, 6.173], [2.763, 8.112, 11.94], [5.423, 9.773, 10.778], [5.313, 3.159, 15.033], [1.641, 5.762, 11.527], [4.457, 6.346, 7.242], [0.947, 2.768, 10.888], [2.994, 6.568, 11.289], [7.862, 9.688, 6.342], [9.864, 2.401, 6.086], [6.304, 3.806, 12.512], [4.021, 10.445, 8.282], [7.293, 3.114, 5.675], [2.915, 6.08, 5.149], [0.83, 2.268, 9.456], [3.371, 5.82, 8.305], [4.822, 3.277, 6.593], [7.117, 3.914, 8.703], [9.131, 9.77, 9.518], [1.555, 5.878, 6.039], [7.222, 7.608, 11.543], [3.652, 4.265, 8.722], [3.831, 10.454, 5.162], [1.917, 5.953, 7.62], [3.85, 1.557, 8.372], [6.113, 4.17, 6.121], [4.201, 1.993, 15.398], [7.787, 7.622, 10.025], [0.13, 8.532, 12.677], [5.341, 0.165, 12.082], [1.891, 1.73, 6.015], [5.171, 9.845, 7.301], [3.203, 1.806, 14.091], [8.015, 0.734, 6.831], [0.844, 2.901, 6.519], [9.29, 8.97, 13.513], [9.223, 9.119, 5.665], [2.683, 10.059, 7.447], [0.941, 3.118, 8.133], [0.191, 9.739, 9.163], [7.776, 8.986, 9.141], [2.395, 0.167, 5.96], [4.238, 5.924, 12.114], [0.673, 2.214, 14.061], [8.362, 2.306, 6.652], [1.1, 9.251, 10.377], [4.749, 7.971, 5.243], [0.517, 7.113, 5.781], [4.431, 6.442, 5.628], [8.855, 3.894, 12.229], [0.293, 8.938, 7.78], [0.586, 0.802, 8.948], [5.069, 9.499, 5.702], [0.586, 5.616, 15.087], [3.952, 1.978, 19.043], [2.503, 6.415, 15.474], [3.64, 9.033, 22.058], [4.757, 7.284, 22.347], [6.122, 0.281, 23.819], [10.048, 0.108, 20.183], [3.638, 5.538, 22.059], [4.755, 0.283, 22.344], [10.184, 3.771, 20.249], [0.951, 9.823, 17.839], [7.421, 9.027, 23.448], [3.64, 2.035, 22.057], [3.895, 7.493, 17.096], [8.89, 5.53, 22.059], [6.166, 2.027, 21.861], [8.565, 0.277, 23.87], [9.151, 8.191, 17.669], [9.77, 6.734, 16.285], [2.172, 9.031, 23.452], [3.468, 6.253, 18.564], [3.316, 3.785, 23.871], [2.532, 5.244, 17.168], [2.202, 0.533, 19.853], [8.565, 3.776, 23.868], [4.755, 3.786, 22.345], [8.57, 7.279, 23.876], [7.417, 2.026, 23.445], [8.297, 8.699, 19.317], [5.173, 6.362, 14.935], [6.344, 8.879, 15.78], [2.17, 2.033, 23.447], [4.531, 9.055, 19.508], [0.874, 3.784, 23.821], [8.892, 9.027, 22.058], [1.123, 9.341, 19.768], [4.805, 7.014, 20.162], [10.009, 7.279, 22.35], [10.005, 3.778, 22.345], [0.921, 9.022, 21.868], [7.42, 5.528, 23.448], [10.134, 5.328, 17.782], [9.413, 5.517, 19.571], [3.321, 7.286, 23.878], [2.466, 9.277, 16.622], [7.775, 4.298, 19.187], [7.94, 10.418, 18.31], [6.205, 8.62, 18.448], [6.168, 9.025, 21.864], [6.128, 7.279, 23.821], [6.197, 5.302, 19.816], [4.759, 3.769, 20.052], [6.124, 3.782, 23.819], [2.169, 5.534, 23.451], [4.816, 0.37, 20.207], [0.916, 2.027, 21.863], [7.522, 1.148, 16.022], [0.606, 1.999, 19.662], [6.168, 5.529, 21.863], [7.673, 6.776, 19.71], [0.918, 5.527, 21.865], [1.204, 7.635, 16.542], [2.173, 2.992, 18.954], [3.316, 0.285, 23.869], [8.889, 2.026, 22.055], [1.563, 0.129, 15.377], [0.878, 7.278, 23.826], [0.874, 0.283, 23.82], [10.087, 7.541, 20.131], [6.095, 7.094, 16.61], [8.791, 3.41, 15.228], [10.006, 0.278, 22.346], [5.698, 8.238, 11.434], [6.199, 0.074, 17.152], [4.003, 10.09, 17.826], [9.303, 8.135, 14.889], [7.765, 6.074, 16.415], [4.952, 9.153, 13.855], [5.354, 5.6, 17.991], [4.84, 4.837, 13.683], [0.608, 4.312, 12.868], [7.903, 2.072, 13.773], [2.66, 8.043, 19.312], [3.32, 2.288, 16.74], [4.894, 0.511, 15.433], [2.928, 4.788, 14.27], [9.186, 0.022, 13.914], [1.848, 0.01, 12.702], [7.426, 3.432, 16.967], [10.259, 2.025, 17.821], [9.576, 10.474, 16.518], [5.657, 1.904, 17.949], [1.119, 3.411, 16.573]]}, "structure_after_r2SCAN": {"cell_angstrom": [10.5, 10.5, 29.0], "elements": "Si O O Si O O Si O O O O O O O O O O O Si Si O Si O O O O Si Si O O Si O O Si Si O Si O Si Si O O O O Si Si O O O O O O O Si Si O O O Si Si Si O O Si O O O Si O O O Si O Hf Hf O Hf O O O Hf O O Hf O O O O O O Hf Hf Hf O O O O Hf O Hf Hf O O Hf Hf O O Hf O Hf Hf O Hf O Hf O Hf O O O O O Hf O O Hf O O O Hf O O O O O O O O O O O Hf O Hf O Zr O O O Pr O Zr Pr Pr O O O O O O Pr O Pr O Pr", "tags": "110110010111001001101111011001000100010100000111100100100011011010001010111222122112212221121211222211121221122221121111221122121121211221221112111111111111111111111", "positions_angstrom": [[1.372, 8.913, 11.907], [3.424, 6.711, 9.635], [6.627, 9.704, 5.266], [1.385, 0.843, 13.881], [7.928, 8.501, 12.355], [6.718, 4.893, 7.46], [4.509, 2.993, 8.173], [5.899, 2.884, 8.97], [7.6, 8.615, 7.558], [2.667, 8.045, 14.652], [7.161, 6.04, 12.162], [6.609, 9.914, 9.763], [5.556, 5.339, 5.122], [1.045, 4.351, 5.783], [4.081, 9.825, 9.755], [8.348, 3.036, 8.123], [1.243, 9.675, 5.397], [7.449, 4.565, 10.112], [7.413, 4.472, 11.753], [0.204, 8.68, 6.173], [2.732, 7.996, 11.893], [5.355, 9.691, 10.783], [4.876, 2.964, 15.006], [1.54, 5.73, 11.274], [4.457, 6.346, 7.242], [1.037, 2.656, 10.852], [2.941, 6.471, 11.192], [7.862, 9.688, 6.342], [9.864, 2.401, 6.086], [6.255, 3.636, 12.518], [4.021, 10.445, 8.282], [7.293, 3.114, 5.675], [2.915, 6.08, 5.149], [0.86, 2.201, 9.417], [3.371, 5.82, 8.305], [4.822, 3.277, 6.593], [7.117, 3.914, 8.703], [9.087, 9.656, 9.56], [1.555, 5.878, 6.039], [7.09, 7.47, 11.451], [3.652, 4.265, 8.722], [3.831, 10.454, 5.162], [1.917, 5.953, 7.62], [3.85, 1.557, 8.372], [6.113, 4.17, 6.121], [3.794, 1.749, 15.305], [7.642, 7.48, 9.922], [0.06, 8.266, 12.592], [5.235, 0.034, 12.102], [1.891, 1.73, 6.015], [5.171, 9.845, 7.301], [2.739, 1.753, 14.036], [8.015, 0.734, 6.831], [0.844, 2.901, 6.519], [9.185, 8.707, 13.377], [9.223, 9.119, 5.665], [2.683, 10.059, 7.447], [0.941, 3.118, 8.133], [0.135, 9.683, 9.175], [7.719, 8.906, 9.155], [2.395, 0.167, 5.96], [4.15, 5.725, 11.964], [0.237, 1.985, 13.756], [8.362, 2.306, 6.652], [1.068, 9.129, 10.325], [4.749, 7.971, 5.243], [0.517, 7.113, 5.781], [4.431, 6.442, 5.628], [8.806, 3.848, 12.242], [0.293, 8.938, 7.78], [0.485, 0.76, 8.933], [5.069, 9.499, 5.702], [0.262, 5.276, 14.848], [3.515, 1.575, 18.783], [2.18, 6.11, 15.298], [3.157, 8.538, 21.787], [4.275, 6.789, 22.076], [5.64, -0.214, 23.548], [9.515, -0.484, 19.898], [3.156, 5.043, 21.788], [4.272, -0.212, 22.074], [9.702, 3.275, 19.982], [0.567, 9.408, 17.611], [6.938, 8.532, 23.177], [3.157, 1.54, 21.786], [3.529, 7.109, 16.922], [8.408, 5.035, 21.788], [5.684, 1.532, 21.59], [8.082, -0.218, 23.599], [8.773, 7.812, 17.462], [9.419, 6.366, 16.075], [1.69, 8.536, 23.181], [3.084, 5.796, 18.326], [2.833, 3.29, 23.6], [2.162, 4.838, 16.898], [1.707, 0.016, 19.664], [8.082, 3.281, 23.598], [4.272, 3.291, 22.074], [8.087, 6.784, 23.605], [6.935, 1.532, 23.174], [7.901, 8.314, 19.13], [4.827, 6.087, 14.787], [5.982, 8.559, 15.567], [1.687, 1.539, 23.176], [4.098, 8.613, 19.229], [0.391, 3.289, 23.55], [8.409, 8.532, 21.787], [0.669, 8.812, 19.517], [4.389, 6.55, 19.896], [9.526, 6.784, 22.079], [9.522, 3.284, 22.075], [0.438, 8.527, 21.597], [6.937, 5.033, 23.177], [9.813, 4.969, 17.572], [8.994, 5.053, 19.336], [2.839, 6.791, 23.607], [2.07, 8.988, 16.389], [7.352, 3.88, 18.871], [7.504, 10.015, 18.068], [5.808, 8.206, 18.218], [5.686, 8.53, 21.593], [5.645, 6.784, 23.55], [5.792, 4.879, 19.559], [4.308, 3.354, 19.765], [5.641, 3.287, 23.548], [1.687, 5.039, 23.18], [4.355, -0.084, 19.943], [0.434, 1.532, 21.592], [7.144, 0.855, 15.737], [0.19, 1.501, 19.424], [5.685, 5.034, 21.592], [7.261, 6.354, 19.463], [0.435, 5.033, 21.594], [0.838, 7.282, 16.302], [1.72, 2.563, 18.811], [2.833, -0.21, 23.598], [8.406, 1.531, 21.784], [1.175, -0.054, 15.23], [0.396, 6.783, 23.555], [0.391, -0.212, 23.549], [9.669, 7.047, 19.885], [5.761, 6.791, 16.479], [8.739, 3.114, 15.384], [9.523, -0.217, 22.075], [5.577, 8.118, 11.37], [5.839, -0.236, 16.9], [3.609, 9.715, 17.578], [9.019, 7.8, 14.684], [7.393, 5.724, 16.162], [4.612, 8.894, 13.719], [4.997, 5.176, 17.711], [4.611, 4.574, 13.559], [0.612, 4.207, 12.668], [8.183, 1.876, 13.682], [2.231, 7.56, 19.079], [2.924, 1.942, 16.668], [4.443, 0.251, 15.218], [2.642, 4.61, 13.942], [9.147, -0.261, 13.841], [1.68, -0.16, 12.61], [6.865, 3.126, 16.708], [9.887, 1.51, 17.598], [9.179, 10.075, 16.389], [5.277, 1.538, 17.728], [0.547, 3.101, 16.401]]}, "notes_on_the_results": {"known_limit": "Where our DFT code holds a lanthanide's 4f shell in the core, it uses pslibrary's PAW files with an added f projector. That projector was set by agreement with VASP, so a repeat in VASP isn't wholly independent. "}, "run_times": ["melt and quench of 2 cells with the learned potential PET-MAD, 64 runs (165 atoms): 2,134 to 5,197 s each on 4 vCPUs (AMD EPYC, Intel Xeon).", "r²SCAN relaxation in our DFT code, 128 runs (165 atoms): 143 to 984 s each on 16 vCPUs (AMD EPYC, Intel Xeon).", "HSE06 single point in our DFT code, 4 runs (165 atoms): 661 to 1,002 s each on 16 vCPUs (AMD EPYC, Intel Xeon)."]}